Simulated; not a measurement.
{"material": "amorphous SiO₂/largely crystalline HfO₂ with an oxide layer of 75% La and 25% Sn", "family": "dipole layers between amorphous silica and largely crystalline hafnia", "design": {"dopant": "Sn", "codopant": "La", "share": 75}, "added_cations_1e14_per_cm2": {"La": 5.44, "Sn": 1.81}, "method": "Learned potentials made this structure. NEP89 quenched the two films, and PET-MAD relaxed them, and then, with every mass set to 25 u, melted the middle of the stack at 5000 K, held it at 3200 K for 4.5 ps, cooled it to 1400 K in 9 ps and then to 100 K, and relaxed it. r²SCAN at 500 eV (PAW, Γ point, dipole correction) then relaxed it for up to 12 steps, towards 0.12 eV/Å. Atoms tagged 0 stayed where the potentials put them, and those tagged 2 moved as one body. The undoped stacks' and crystalline oxides' values were calculated beforehand in the DFT code, with the same PAW files. A threshold shift is the vacuum step of a blank, which is the same stack with a layer of HfO₂, less this stack's.", "check_against_measurements": "This method missed its check: for six elements, differences between mean shifts were 0.32 V off, where 0.25 was allowed and predicting no change gives 0.44. That supports a large change's direction, and not its size. The other quantities are unchecked. No measured shift was compared for Sn.", "limits": "There is no silicon channel, gate metal or fixed charge, and the layer was put at the interface by hand. The potentials have no explicit long-range electrostatics. PET-MAD's energies favour large dipoles more than r²SCAN's do, so it probably exaggerates differences between layers. The slab's free faces can set its gap. The melt's height is fixed by an assumed volume for each oxide, which the added thickness mostly repeats.", "note": "This is one small glass. Its step scatters from glass to glass by 0.6 to 1.2 V, depending on the layer, so only the mean of many is a prediction. A state's shares are as the DFT code divides it among the atoms, and another division would give other shares.", "zero_of_the_shifts": "The blank only adds HfO₂ to HfO₂, which should shift nothing, yet its vacuum step lies 0.26 ± 0.05 V from that of the stack with no layer, for an unknown cause. So the zero of these shifts is unsure by about that much, and those from the blank were mostly more negative than the measured ones.", "threshold_shift_of_all_cells_V": {"mean": -0.511, "standard_error": 0.065, "cells": 123, "mean_from_the_stack_with_no_layer": -0.237}, "r2SCAN": {"vacuum_step_hafnia_less_silica_eV": -0.404, "slab_gap_eV": 0.397, "highest_filled_state_shares": {"Si": 0.0, "O": 0.95, "Hf": 0.04, "Sn": 0.0, "La": 0.0}, "lowest_empty_state_shares": {"Si": 0.03, "O": 0.56, "Hf": 0.0, "Sn": 0.4, "La": 0.01}, "threshold_shift_V": -0.557, "largest_force_left_eV_per_angstrom": 0.808, "dopants": {"La": {"effective_coordination_number": 5.77, "oxygen_bond_angstrom": 2.452, "share_of_its_oxygens_on_Si": 0.46, "share_of_its_oxygens_on_Hf": 0.62}, "Sn": {"effective_coordination_number": 4.39, "oxygen_bond_angstrom": 2.015, "share_of_its_oxygens_on_Si": 0.22, "share_of_its_oxygens_on_Hf": 0.67}}, "Si_O_Si_bridges": 41, "oxygens_on_one_Si": 14, "O_O_bonds": 0}, "structure_from_the_learned_potentials": {"cell_angstrom": [10.5, 10.5, 29.0], "elements": "Si O Si O O Si Si O Si O O O O Si O Si O O O O Si O Si O O Si Si Si O O O O Si O O Si O O O Si O O O Si O Si O O O O O O O Si Si O O O O O O O Si Si Si O Si O O Si O O Hf Hf Hf Hf Hf O O O Hf Hf O Hf Hf O O O O O O Hf O O O O O O Hf Hf O Hf O O O O O O Hf O O O Hf O Hf O Hf Hf O O O O O Hf O Hf O O O O O Hf Hf O Hf Hf O O O O O O O O Sn La O O La O O O O Sn La O O La O O O O La La O", "tags": "111100101001000000000101111000010101001010100010101100110001111111110011222122222111221121121212111112121112121222121121221212121221122121112122111111111111111111111", "positions_angstrom": [[6.851, 4.749, 8.884], [5.522, 2.983, 11.96], [10.241, 10.275, 13.527], [9.605, 9.968, 12.072], [0.617, 8.298, 5.599], [5.634, 7.336, 8.28], [5.867, 4.239, 11.009], [6.863, 6.361, 8.729], [8.126, 9.836, 11.377], [8.092, 10.269, 7.675], [0.619, 5.64, 5.735], [5.122, 8.002, 9.632], [3.835, 1.949, 5.109], [0.667, 4.243, 6.565], [4.625, 6.351, 7.454], [8.202, 0.136, 6.081], [4.425, 3.103, 7.35], [7.179, 9.641, 5.269], [0.771, 4.534, 8.163], [8.822, 2.155, 8.309], [4.677, 1.736, 8.188], [5.349, 4.266, 9.431], [8.435, 2.931, 6.942], [1.724, 0.43, 10.075], [9.614, 3.002, 15.209], [4.826, 6.734, 12.772], [3.166, 0.93, 10.7], [1.352, 7.004, 6.195], [7.817, 1.752, 5.958], [5.42, 7.312, 5.107], [9.778, 3.491, 6.242], [2.649, 8.646, 9.423], [3.579, 0.453, 5.752], [0.233, 1.308, 13.428], [2.006, 3.444, 6.132], [3.892, 8.593, 10.468], [9.753, 10.49, 5.6], [1.272, 7.04, 7.828], [3.817, 7.673, 11.816], [5.799, 8.831, 5.674], [4.1, 10.119, 10.957], [2.869, 7.014, 5.646], [3.856, 3.351, 14.162], [7.788, 0.97, 8.724], [6.238, 1.427, 8.512], [0.658, 9.84, 6.097], [7.448, 4.352, 10.408], [2.009, 0.063, 5.542], [9.74, 6.426, 9.386], [0.725, 9.852, 7.706], [7.974, 0.525, 10.258], [7.125, 9.809, 12.608], [3.978, 0.544, 7.33], [3.627, 3.347, 5.954], [9.587, 7.622, 10.496], [0.155, 8.759, 10.005], [5.976, 8.555, 7.266], [4.214, 4.76, 5.356], [7.401, 4.099, 7.466], [9.848, 7.068, 11.996], [8.16, 8.416, 10.543], [3.875, 1.849, 9.578], [8.455, 2.818, 16.305], [0.782, 5.959, 8.992], [4.452, 2.304, 13.044], [6.094, 7.275, 13.573], [1.3, 9.56, 9.242], [0.818, 3.913, 13.055], [4.566, 9.791, 5.191], [4.319, 6.324, 5.851], [3.173, 1.778, 12.093], [1.626, 5.899, 10.334], [6.788, 4.46, 22.361], [9.376, 2.706, 23.46], [4.125, 9.709, 23.452], [2.595, 4.498, 18.586], [9.378, 9.706, 23.457], [8.229, 0.96, 23.885], [5.379, 6.207, 21.876], [2.658, 6.208, 22.072], [1.542, 4.46, 22.363], [5.281, 6.295, 19.734], [9.102, 2.724, 17.882], [7.79, 0.94, 18.488], [9.375, 6.205, 23.459], [5.42, 4.462, 23.836], [9.116, 9.996, 14.714], [6.762, 6.315, 18.211], [0.169, 7.961, 23.826], [6.498, 7.968, 20.254], [1.717, 7.803, 16.418], [1.542, 7.96, 22.356], [3.913, 6.196, 18.016], [8.228, 4.46, 23.887], [10.365, 6.061, 14.57], [0.168, 4.455, 23.833], [6.685, 9.707, 18.207], [3.709, 6.163, 13.833], [2.627, 7.938, 18.526], [10.457, 2.703, 19.723], [3.999, 7.89, 20.037], [6.791, 7.954, 22.357], [2.161, 4.796, 16.293], [2.655, 2.711, 22.076], [4.187, 0.998, 19.832], [6.626, 0.835, 20.234], [9.214, 4.403, 19.99], [0.13, 2.702, 21.877], [5.132, 2.782, 19.748], [7.91, 6.205, 22.066], [9.266, 0.991, 19.877], [5.376, 2.717, 21.876], [6.792, 0.959, 22.358], [2.655, 9.71, 22.064], [10.399, 9.681, 19.711], [5.418, 0.961, 23.824], [0.4, 9.428, 16.186], [5.242, 9.643, 19.715], [8.229, 7.952, 23.885], [6.534, 4.575, 20.193], [7.904, 2.711, 22.071], [2.978, 7.963, 23.883], [1.377, 0.69, 16.102], [4.126, 2.711, 23.462], [9.583, 7.798, 16.4], [1.539, 0.959, 22.358], [9.292, 7.871, 19.536], [2.978, 0.958, 23.883], [3.927, 9.46, 18.083], [0.127, 9.71, 21.872], [5.419, 7.96, 23.828], [7.784, 4.522, 18.452], [7.958, 8.071, 17.732], [2.978, 4.462, 23.893], [4.127, 6.21, 23.462], [0.46, 6.196, 16.438], [5.378, 9.705, 21.869], [9.228, 9.913, 17.855], [7.497, 4.133, 16.388], [1.222, 9.503, 18.205], [0.134, 6.204, 21.879], [1.241, 0.953, 20.183], [0.169, 0.954, 23.831], [7.901, 9.706, 22.075], [10.33, 6.143, 19.804], [2.645, 0.975, 18.112], [3.968, 3.092, 17.948], [7.632, 1.406, 16.313], [6.628, 10.279, 14.829], [1.305, 8.036, 20.248], [5.357, 5.544, 11.782], [6.664, 2.712, 18.496], [0.826, 9.212, 14.11], [9.472, 3.014, 12.993], [8.484, 7.454, 14.103], [1.351, 6.209, 18.456], [1.273, 2.939, 18.24], [4.386, 5.134, 15.728], [7.128, 8.221, 15.938], [1.269, 4.439, 20.271], [5.124, 1.116, 13.856], [9.443, 5.698, 17.824], [1.565, 2.682, 14.895], [1.427, 6.074, 12.633], [4.007, 4.533, 20.058]]}, "structure_after_r2SCAN": {"cell_angstrom": [10.5, 10.5, 29.0], "elements": "Si O Si O O Si Si O Si O O O O Si O Si O O O O Si O Si O O Si Si Si O O O O Si O O Si O O O Si O O O Si O Si O O O O O O O Si Si O O O O O O O Si Si Si O Si O O Si O O Hf Hf Hf Hf Hf O O O Hf Hf O Hf Hf O O O O O O Hf O O O O O O Hf Hf O Hf O O O O O O Hf O O O Hf O Hf O Hf Hf O O O O O Hf O Hf O O O O O Hf Hf O Hf Hf O O O O O O O O Sn La O O La O O O O Sn La O O La O O O O La La O", "tags": "111100101001000000000101111000010101001010100010101100110001111111110011222122222111221121121212111112121112121222121121221212121221122121112122111111111111111111111", "positions_angstrom": [[6.925, 4.75, 8.887], [5.337, 3.156, 12.075], [10.113, 10.812, 12.952], [9.495, 10.025, 11.69], [0.617, 8.298, 5.599], [5.634, 7.336, 8.28], [5.796, 4.255, 11.018], [6.863, 6.361, 8.729], [7.996, 9.769, 11.169], [8.092, 10.269, 7.675], [0.619, 5.64, 5.735], [5.181, 8.086, 9.606], [3.835, 1.949, 5.109], [0.667, 4.243, 6.565], [4.625, 6.351, 7.454], [8.202, 0.136, 6.081], [4.425, 3.103, 7.35], [7.179, 9.641, 5.269], [0.771, 4.534, 8.163], [8.822, 2.155, 8.309], [4.677, 1.736, 8.188], [5.494, 4.152, 9.408], [8.435, 2.931, 6.942], [1.637, 0.433, 10.041], [8.753, 3.826, 13.796], [4.57, 6.71, 12.485], [3.059, 1.033, 10.617], [1.352, 7.004, 6.195], [7.817, 1.752, 5.958], [5.42, 7.312, 5.107], [9.778, 3.491, 6.242], [2.701, 8.745, 9.292], [3.579, 0.453, 5.752], [-0.12, 1.871, 12.437], [2.006, 3.444, 6.132], [3.939, 8.778, 10.328], [9.753, 10.49, 5.6], [1.272, 7.04, 7.828], [3.76, 7.888, 11.674], [5.799, 8.831, 5.674], [4.1, 10.29, 10.836], [2.869, 7.014, 5.646], [3.463, 3.466, 14.095], [7.788, 0.97, 8.724], [6.238, 1.427, 8.512], [0.658, 9.84, 6.097], [7.51, 4.282, 10.528], [2.009, 0.063, 5.542], [9.668, 6.371, 9.24], [0.725, 9.852, 7.706], [7.78, 0.625, 10.285], [7.079, 9.5, 12.412], [3.978, 0.544, 7.33], [3.627, 3.347, 5.954], [9.416, 7.639, 10.248], [0.235, 8.6, 9.994], [5.976, 8.555, 7.266], [4.214, 4.76, 5.356], [7.401, 4.099, 7.466], [9.433, 7.126, 11.767], [8.102, 8.554, 10.079], [3.794, 1.948, 9.516], [8.044, 3.634, 15.277], [0.764, 5.972, 8.944], [4.104, 2.421, 13.041], [5.672, 7.034, 13.62], [1.284, 9.55, 9.212], [0.535, 4.529, 12.241], [4.566, 9.791, 5.191], [4.319, 6.324, 5.851], [2.959, 1.926, 11.95], [1.64, 6.06, 10.246], [7.036, 5.286, 21.583], [9.623, 3.532, 22.682], [4.373, 10.535, 22.675], [2.722, 5.325, 17.89], [9.625, 10.532, 22.679], [8.476, 1.786, 23.107], [5.627, 7.033, 21.099], [2.905, 7.035, 21.294], [1.789, 5.286, 21.586], [5.444, 7.078, 18.971], [9.115, 3.617, 16.518], [7.93, 1.757, 17.629], [9.622, 7.031, 22.681], [5.667, 5.288, 23.058], [9.133, 10.837, 14.226], [6.932, 6.994, 17.506], [0.417, 8.788, 23.048], [6.809, 8.838, 19.294], [1.835, 8.632, 15.742], [1.79, 8.786, 21.578], [4.055, 6.973, 17.298], [8.475, 5.286, 23.11], [10.474, 6.352, 14.198], [0.416, 5.281, 23.056], [6.786, 10.579, 17.296], [3.299, 6.068, 13.26], [2.804, 8.804, 17.791], [10.782, 3.42, 19.047], [4.261, 8.726, 19.256], [7.038, 8.78, 21.58], [2.148, 5.569, 15.8], [2.902, 3.538, 21.298], [4.366, 1.836, 18.944], [6.854, 1.623, 19.402], [9.382, 5.034, 19.209], [0.378, 3.528, 21.1], [5.32, 3.605, 19.011], [8.157, 7.031, 21.288], [9.474, 1.907, 18.925], [5.624, 3.544, 21.099], [7.04, 1.785, 21.58], [2.902, 10.536, 21.287], [10.668, 10.525, 18.973], [5.666, 1.787, 23.047], [0.389, 10.232, 15.552], [5.407, 10.493, 18.92], [8.476, 8.778, 23.107], [6.746, 5.349, 19.438], [8.152, 3.537, 21.293], [3.226, 8.789, 23.105], [1.1, 1.644, 15.368], [4.373, 3.537, 22.684], [9.657, 8.515, 15.751], [1.787, 1.785, 21.58], [9.559, 8.63, 18.824], [3.226, 1.784, 23.106], [4.114, 10.276, 17.273], [0.375, 10.536, 21.094], [5.667, 8.786, 23.051], [7.959, 5.255, 17.706], [8.022, 8.856, 17.291], [3.226, 5.289, 23.115], [4.374, 7.036, 22.684], [0.62, 7.04, 15.918], [5.625, 10.531, 21.092], [9.327, 10.647, 17.173], [7.214, 5.039, 15.468], [1.412, 10.42, 17.408], [0.382, 7.031, 21.101], [1.471, 1.744, 19.426], [0.416, 1.78, 23.054], [8.149, 10.533, 21.298], [10.411, 6.824, 19.105], [2.939, 1.81, 17.034], [4.19, 3.977, 17.185], [7.285, 2.228, 15.486], [6.609, 10.678, 14.496], [1.604, 9.047, 19.482], [5.325, 5.729, 11.416], [6.854, 3.523, 17.718], [0.89, 9.978, 13.506], [9.429, 3.532, 11.967], [8.137, 7.29, 13.918], [1.496, 7.078, 17.875], [1.46, 3.692, 17.465], [4.603, 5.547, 15.27], [7.147, 8.676, 15.461], [1.442, 5.227, 19.52], [4.756, 1.187, 13.779], [9.586, 6.415, 17.156], [1.076, 3.765, 14.578], [1.303, 6.92, 12.3], [4.201, 5.339, 19.331]]}, "run_times": ["melt and quench of 2 cells with the learned potential PET-MAD, 64 runs (165 atoms): 2,073 to 5,273 s each on 4 vCPUs (AMD EPYC, Intel Xeon).", "r²SCAN relaxation, 128 runs (165 atoms): 131 to 2,076 s each on 16 vCPUs (AMD EPYC, Intel Xeon).", "HSE06 single point, 4 runs (165 atoms): 405 to 463 s each on 16 vCPUs (AMD EPYC)."]}